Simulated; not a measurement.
{"formula": "BaTiO3", "space_group": "Pm-3m", "property": "relaxed structure and ground state", "method": {"name": "revPBE+D3", "program": "dft", "in_general": "The crystal is relaxed with density functional theory in a plane-wave PAW code, using revPBE+D3, with spin. That is revPBE, a GGA functional, with the D3(BJ) correction for dispersion forces. DFT starts from a learned potential's guess (PET-MAD or PET-OMat) where that lies near the starting structure, and from the starting structure too where the guess goes far. A few collinear magnetic orders are tried wherever a moment survives, and the relaxation keeps the starting symmetry unless such an order lowers it. All this is at 0 K, for perfectly ordered crystals, without zero-point energy, spin–orbit coupling or a Hubbard U."}, "values": {"volume_Å3_per_atom": 12.74, "density_g_per_cm3": 6.08, "formation_energy_eV_per_atom": -3.086, "band_gap_eV": 1.85, "least_direct_gap_eV": 1.95, "magnetic_order": "none"}, "structure": {"cell": {"a": 3.994}, "sites": [["Ba", "1a", 0, 0, 0], ["Ti", "1b", 0.5, 0.5, 0.5], ["O", "3c", 0, 0.5, 0.5]], "relaxed_in": "revPBE+D3", "starting_structure": "a calculated one from the Materials Project", "before_relaxation": {"space_group": "Pm-3m", "cell": {"a": 3.993}, "sites": [["Ba", "1a", 0, 0, 0], ["Ti", "1b", 0.5, 0.5, 0.5], ["O", "3c", 0, 0.5, 0.5]]}}, "measured": ["Measured at 298 K, in space group P4mm: a = 3.990 Å and c = 4.023 Å (Aimi et al., Journal of the Ceramic Society of Japan, 2020; COD 1559964). The relaxed volume is 0.5% smaller. The relaxed crystal is more symmetric than the measured one: its cell's shape differs by strains of up to 0.6%, and its atoms are displaced by up to 0.11 Å."], "notes_on_the_results": {"notes": ["Relaxed BaTiO₃: space group Pm-3m, 5 atoms in the primitive cell, 12.74 Å³ per atom, 6.08 g/cm³", "Neighbours: Ba has 12 O at 2.82 Å [BaO₁₂ cuboctahedron]. Ti has 6 O at 2.00 Å [TiO₆ octahedron]. O has 2 Ti at 2.00 Å (180° apart) and 4 Ba at 2.82 Å. The shortest Ba–Ti distance is 3.46 Å, Ba–Ba 3.99 Å and Ti–Ti 3.99 Å.", "Formation energy: −3.086 eV per atom, from bcc Ba (space group Im-3m), ω-Ti (space group P6/mmm; revPBE+D3 puts this form 19 meV per atom lower than hcp Ti) and O₂ molecules.", "Magnetism: no moments survive from a start with parallel spins.", "Band gap (revPBE+D3): 1.85 eV, indirect, from R to Γ. The least direct gap is 1.95 eV, at Γ."]}, "run_times": {"this_calculation": ["The learned potential PET-MAD, first guess at the structure, which DFT may not use (5 atoms): 10 s on 4 vCPUs (AMD EPYC).", "revPBE+D3 single point, 2 runs (5 atoms): 1 s (128 k-points, spin-polarised) and 2 s (686 k-points) on 4 vCPUs (AMD EPYC).", "revPBE+D3 relaxation (5 atoms, 128 k-points, 3 steps): 6 s on 4 vCPUs (AMD EPYC).", "revPBE+D3 single point with band energies, 2 runs (5 atoms, 128 k-points): 1 s (bands at 4 k-points) and 3 s (bands at 44 k-points) on 4 vCPUs (AMD EPYC).", "s-dftd3, D3 dispersion energies at several volumes (5 atoms): 2 s on 4 vCPUs (AMD EPYC).", "Together these used 1.7 vCPU-minutes."]}}